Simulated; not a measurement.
{"formula": "Sc2Rh2Ga3Ge", "space_group": "Cm", "property": "orbital make-up of the electronic states", "method": {"name": "r²SCAN, with Löwdin's projections of the states", "program": "our DFT code", "known_error": "In our tests on 61 crystals, our DFT code and VASP agreed within 0.05 eV on a centre and 1 point on a share nine times in ten, but another choice of orbitals often changes a share by 10 to 60% of itself, and typically moves a centre by 0.1 eV, or by 0.3 for an early metal's d and 0.7 for a metal's p."}, "notes": ["Our DFT code projects the states on free atoms' orbitals, made orthogonal by Löwdin's method, and our own script averages over energy, so counts and shares are approximate.", "A shell's centre is the mean energy of the middle 80% of its filled states, over all its element's atoms, and its marks are the means around their 10% and 90% points. Its count includes its share of the bonds, so a formally empty shell has one too.", "Energies are from the Fermi level, and states are counted down to −12 eV, or −17 for Sc 3d, Ga 4s, Ga 4p, Ge 4s and Ge 4p. A shell may have gaps between its marks, so its centre is a mean and needn't be a level. Weight in a distant band can pull a mark far out, and the centre too.", "Densities of states are of both spins, and are converged to about 5%, except beside narrow peaks and in dips. Those at the Fermi level are averaged over about 0.1 eV, so beside a steep edge they take in its tail.", "The rest of the states lies in shells that aren't named, such as most elements' outer s, or in no orbital, as between the atoms. Most metals' empty p shells aren't projected on, so their neighbours' counts and shares take in part of that weight.", "The d shell of Sc is wide enough to take in part of the neighbours' states, so its weight in the filled states and at the Fermi level can be too high."], "values": {"filled_shells": {"Sc 3d": {"electrons_per_atom": 1.8, "centre_eV": -2.07, "lower_mark_eV": -6.1, "upper_mark_eV": -0.2}, "Rh 4d": {"electrons_per_atom": 8.4, "centre_eV": -2.73, "lower_mark_eV": -4.6, "upper_mark_eV": -1.1}, "Ga 4s": {"electrons_per_atom": 1.1, "centre_eV": -6.91, "lower_mark_eV": -9.6, "upper_mark_eV": -2.6}, "Ga 4p": {"electrons_per_atom": 2.3, "centre_eV": -3.25, "lower_mark_eV": -7.7, "upper_mark_eV": -0.6}, "Ge 4s": {"electrons_per_atom": 1.3, "centre_eV": -9.25, "lower_mark_eV": -10.7, "upper_mark_eV": -4.0}, "Ge 4p": {"electrons_per_atom": 2.9, "centre_eV": -3.61, "lower_mark_eV": -7.0, "upper_mark_eV": -0.8}}, "states_at_the_fermi_level_per_eV_per_atom": 0.48, "mean_states_per_eV_per_atom_in_ranges_from_the_fermi_level": {"−1.5 to 0 eV": 0.59, "−0.3 to 0 eV": 0.54, "0 to 0.3 eV": 0.46, "0 to 1.5 eV": 0.4}, "shares_at_the_fermi_level_percent": {"Sc 3d": 39, "Ga 4p": 24, "Rh 4d": 22, "Ge 4p": 7, "Ga 4s": 2, "Ge 4s": 1, "the rest": 5}, "states_at_the_fermi_level_per_eV_per_atom_of_its_element": {"Sc 3d": 0.74, "Rh 4d": 0.43, "Ga 4s": 0.031, "Ga 4p": 0.31, "Ge 4s": 0.026, "Ge 4p": 0.25}}, "structure": {"cell": {"a": 9.76, "b": 4.198, "c": 6.423, "beta": 90.44}, "sites": [["Sc", "2a", 0, 0, 0], ["Sc", "2a", 0.1639, 0, 0.5018], ["Rh", "2a", 0.2835, 0, 0.9906], ["Rh", "2a", 0.8804, 0, 0.5026], ["Ga", "2a", 0.4493, 0, 0.296], ["Ga", "2a", 0.4546, 0, 0.6967], ["Ga", "2a", 0.7138, 0, 0.1996], ["Ge", "2a", 0.7137, 0, 0.7972]], "relaxed_in": "r²SCAN", "starting_structure": "a calculated one from the Open Quantum Materials Database"}, "ground_state": {"method": "r²SCAN", "program": "our DFT code", "energy_above_hull_meV_per_atom": 40, "magnetic_order": "none"}, "notes_on_the_results": {"notes": ["Within 1.5 eV of the Fermi level the density of states, per eV and atom and averaged over about 0.1 eV, is highest (0.79) at +1.35 eV. Within 1.5 eV of the Fermi level it is lowest (0.16) at +0.90 eV."]}, "run_times": {"this_property": ["Our DFT code, r²SCAN single point with density of states (8 atoms, 486 k-points, 2,890-point k-mesh for the density of states): 76 s on 16 vCPUs (AMD EPYC)."]}}